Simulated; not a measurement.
{"formula": "Ti6AuSn", "space_group": "Pm-3", "property": "Bader charges", "method": {"name": "r²SCAN, with Bader's analysis of the density", "program": "our DFT code", "known_error": "In our tests on over 100 crystals, our DFT code's and VASP's mean charges of an element differed by 0.01 e in the median, and by about 0.3 e at most, in perchlorates, where our DFT code's match a calculation with all the electrons."}, "notes": ["A Bader charge is not an oxidation state: in a salt it's usually smaller, and in an alloy it also counts how the atoms share the space.", "Our own script averages the atoms' charges, and gives any maximum of the density on a bond between two like atoms of a non-metal or metalloid to those atoms.", "Electrons between the atoms, as in an electride, count as an atom's unless the density has a maximum there.", "The values leave out spin–orbit coupling."], "caution": "The crystal's structure or ground state is in some doubt; see the notes after the results.", "values": {"mean_charges_e": {"Ti": 0.72, "Au": -2.54, "Sn": -1.79}, "mean_basin_volumes_Å3": {"Ti": 13.5, "Au": 28.3, "Sn": 27.7}}, "structure": {"cell": {"a": 5.153}, "sites": [["Ti", "6f", 0.2431, 0, 0.5], ["Au", "1a", 0, 0, 0], ["Sn", "1b", 0.5, 0.5, 0.5]], "relaxed_in": "r²SCAN", "starting_structure": "a calculated one from the Open Quantum Materials Database"}, "ground_state": {"method": "r²SCAN", "program": "our DFT code", "energy_above_hull_meV_per_atom": 10, "magnetic_order": "antiferromagnetic"}, "notes_on_the_results": {"notes": ["The remaining notes are on the crystal's structure and ground state.", "Only some starts reach its moments, and DFT often gives such a metal moments that the real one lacks, so this one's may not be real.", "In its magnetic order, a distortion strains the crystal by up to 0.2%, which is averaged out in the structure that is given."]}, "run_times": {"this_property": ["Our DFT code, r²SCAN single point with Bader charges (16 atoms, 432 k-points, spin-polarised): 66 s on 16 vCPUs (AMD EPYC)."]}}